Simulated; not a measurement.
{"formula": "Ca2Ag5Zn4", "space_group": "Fmmm", "property": "optical response and colour of a metal", "method": {"name": "r²SCAN", "program": "dft", "known_error": "In our tests on 21 metals, its reflectance near 633 nm missed the measured one by 4 percentage points in the median, but by 19 to 28 in copper, TiN and AuAl₂, and in an earlier test by 38 in VN."}, "notes": ["The spectrum is that of independent particles, without local fields or spin–orbit coupling. The free electrons' damping isn't calculated, but taken as 0.1 eV. The transitions between bands are smeared by 0.1 eV, and their lifetimes, which would smooth peaks and dips, are left out.", "A reflectance is a flat surface's at normal incidence, and the colour is that of its mirror reflection in daylight. They and ε are means over polarisations. The film is free-standing and has that mean ε, and the sunlight is AM1.5G. The sphere is far smaller than the wavelength, and a value for a range is a mean over photon energy.", "r²SCAN puts the filled d bands of Ag too high, so any transitions from them begin too low, in a true metal by some tenths of an eV.", "The lowest plasmon is taken as the first energy at which ε₁ rises through zero with an ε₂ under 2, or under 5 if that zero is sharp. The strongest peak of energy loss can lie far higher. Over 8 eV ε₁ often grazes zero, so the plasmon can be many eV wide, and another zero could have counted. Its energy hasn't been tested against measurement."], "values": {"unscreened_plasma_energy_of_free_electrons_eV": 5.22, "least_unscreened_plasma_energy_over_polarisations_eV": 4.66, "polarisation_of_plasmon_and_onset": "along c", "lowest_plasmon_eV": 9.01, "interband_onset_eV": null, "reflectance_percent": {"450 nm": 66, "550 nm": 77, "633 nm": 79, "650 nm": 78}, "permittivity_at_633_nm": {"ε1": -17, "ε2": 10}, "interband_ε2": {"0.5 eV": 116, "0.75 eV": 68, "1 eV": 43, "1.25 eV": 23, "1.5 eV": 17, "2 eV": 9.1, "3 eV": 4.3, "5 eV": 3.7}, "plasmonic_quality_−ε1/ε2_at_633_nm": 1.6, "colour_CIELAB": {"L*": 90, "a*": -2, "b*": 9, "C*": 9}, "sunlight_absorbed_by_an_opaque_piece_percent": 23, "daylight_through_a_10_nm_film_percent": 40, "width_of_hyperbolic_range_eV": 0.0, "absorption_of_a_small_sphere_in_water_um2_per_um3": {"400 to 700 nm": 28, "700 to 1350 nm": 3.2}, "mean_interband_ε2_from_800_to_2500_nm": 47}, "structure": {"cell": {"a": 5.77, "b": 9.386, "c": 16.41}, "sites": [["Ca", "8i", 0, 0, 0.3654], ["Ag", "4a", 0, 0, 0], ["Ag", "8e", 0.25, 0.25, 0], ["Ag", "8f", 0.25, 0.25, 0.25], ["Zn", "16m", 0, 0.1512, 0.131]], "relaxed_in": "r²SCAN", "starting_structure": "a calculated one from the Alexandria database"}, "ground_state": {"method": "r²SCAN", "program": "dft", "energy_above_hull_meV_per_atom": 58, "magnetic_order": "none"}, "notes_on_the_results": {"notes": ["The free electrons' plasma energy is 5.22 eV (4.7 along a, 5.1 along b and 5.9 along c). The plasmon is given for light polarised along c, where the crystal conducts best. With the transitions between bands, the lowest plasmon lies at 9.01 eV, where that polarisation's ε₁ rises through zero and ε₂, with the free electrons' part, is 1.1.", "For light polarised along c, the ε₂ of the transitions between bands is already over 1 at 0.3 eV, the lowest energy that is looked at, so no onset is given. A clear window, in which it stays under 1 just above the plasmon, is looked for only where the plasmon lies under 5 eV.", "At 633 nm, by axis, ε is −15 + 12i along a, −13 + 12i along b and −22 + 5.8i along c. Depending on the polarisation, it reflects 74% along a, 71% along b and 90% along c, a contrast of 19 points.", "The absorption of a small sphere of it in water has no strong, clear peak between 0.5 and 5 eV, but rises to 100 μm² per μm³ by 5 eV. The sphere's plasmon needs ε₁ near −3.5 and a small ε₂."]}, "run_times": {"this_property": ["r²SCAN single point with independent-particle optics (11 atoms, 288 k-points, 144-point k-mesh for the optics, 157 bands, k·p interpolation between the k-points): 4.2 min on 4 vCPUs (Intel Xeon)."]}}